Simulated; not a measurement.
{"formula": "Pd3Se", "space_group": "Cmcm", "property": "plasma frequency and Fermi velocity", "method": {"name": "r²SCAN", "program": "The DFT code and BoltzTraP2 26.3.1", "known_error": "In our tests on 28 metals, its plasma frequencies missed the measured ones by 13% in the median and were mostly too high, most of all in the magnets Fe and FeSn, at 1.7 and 2.6 times the measured."}, "notes": ["BoltzTraP2 interpolated the bands from 12672 irreducible k-points. The sums over the Fermi surface are at 300 K, without spin–orbit coupling. The plasma frequency is Drude's, unscreened. All electrons are taken to have one mean free path λ, which isn't calculated. Correlations that make electrons heavier are left out."], "values": {"plasma_frequency_eV": 2.9, "rms_fermi_velocity_1e5_m_per_s": 4.65, "resistivity_times_mean_free_path_1e-16_ohm_m2": 29.2, "lowest_plasma_frequency_eV": 2.36, "highest_plasma_frequency_eV": 3.7, "resistivity_times_mean_free_path_along_best_axis_1e-16_ohm_m2": 19.1, "resistivity_times_mean_free_path_along_worst_axis_1e-16_ohm_m2": 40.2}, "structure": {"cell": {"a": 7.689, "b": 5.586, "c": 6.205}, "sites": [["Pd", "4a", 0, 0, 0], ["Pd", "8g", 0.1978, 0.3225, 0.25], ["Se", "4c", 0, 0.6691, 0.25]], "relaxed_in": "r²SCAN", "starting_structure": "a calculated one from the Alexandria database"}, "ground_state": {"method": "r²SCAN", "program": "dft", "energy_above_hull_meV_per_atom": 20, "magnetic_order": "none"}, "notes_on_the_results": {"notes": ["The plasma frequency is 3.70 eV along a, 2.43 along b and 2.36 along c, with a root mean square of 2.90.", "The resistivity times λ is 19.1 × 10⁻¹⁶ Ω m² along a, 38.9 along b and 40.2 along c, with a harmonic mean of 29.2."]}, "run_times": {"this_property": ["r²SCAN single point with band energies (8 atoms, 320 k-points, bands at 111 k-points): 23 s on 4 vCPUs (AMD EPYC).", "r²SCAN single point with band energies, 23 runs (8 atoms, 320 k-points): from 9 s (bands at 256 k-points) to 25 s (bands at 1,267 k-points) on 16 vCPUs (AMD EPYC), summing to 6.2 min.", "BoltzTraP2, band interpolation and Boltzmann transport, 4 runs (8 atoms, 5 bands): from 4 s (111 irreducible k-points) to 19 s (1,728 irreducible k-points) on 4 vCPUs (AMD EPYC), summing to 32 s.", "BoltzTraP2, band interpolation and Boltzmann transport, 2 runs (8 atoms, 5 bands): 88 s (4,624 irreducible k-points) and 9.9 min (12,672 irreducible k-points) on 32 vCPUs.", "Together these used 7.8 vCPU-hours."]}}